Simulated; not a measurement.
{"formula": "RbVCl3", "space_group": "P6_3/mmc", "property": "electronic permittivity and Born charges", "method": {"name": "HSE06 perturbation theory, with the ions held, on the structure from r²SCAN+U+rVV10 (U = 1 eV on V), in its magnetic order and averaged over that order's domains", "program": "dft", "known_error": "In our tests of HSE06 on 15 magnetic insulators, beside four in which it gave no value or didn't finish, the electronic permittivity was typically 6% from the measured one, and no crystal's mean error was much over 10%, except in two compounds of Eu, whose values were 20 and 51% too high."}, "notes": ["The indices and the reflectance, at normal incidence, hold well below the gap and above the vibrations, and the polarisability is by Clausius and Mossotti's relation. A single permittivity is a mean over directions, and the single index and the reflectance follow from the mean electronic permittivity. The principal indices are listed lowest first, and the birefringence is their spread.", "Tensors have x along a and y in the plane of a and b, and a Born tensor is that of the atom at its site's listed position, with a row for each direction of the field.", "The structure's stability wasn't tested in HSE06.", "The remaining notes are on the crystal's structure and ground state.", "In our tests on five chlorides and bromides, the gap in r²SCAN with a U was up to 1.5 eV too narrow.", "r²SCAN+U+rVV10 can choose the wrong magnetic order, or give one to a crystal that really has none."], "structure": {"cell": {"a": 6.988, "c": 5.953}, "sites": [["Rb", "2c", "1/3", "2/3", 0.25], ["V", "2a", 0, 0, 0], ["Cl", "6h", 0.8361, 0.6722, 0.25]], "relaxed_in": "r²SCAN+U+rVV10 (U = 1 eV on V)", "starting_structure": "a measured one from the Crystallography Open Database"}, "values": {"electronic_permittivity": 2.93, "refractive_index": 1.71, "principal_refractive_indices": [1.672, 1.672, 1.788], "birefringence": 0.115, "reflectance_below_the_gap": 0.069, "electronic_polarisability_Å3_per_formula_unit": 11.8, "electronic_permittivity_tensor": [[2.8, 0, 0], [0, 2.8, 0], [0, 0, 3.2]], "born_charges_e": [{"site": "Rb", "mean": 1.34, "tensor": [[1.38, 0, 0], [0, 1.38, 0], [0, 0, 1.26]]}, {"site": "V", "mean": 1.57, "tensor": [[1.32, 0, 0], [0, 1.32, 0], [0, 0, 2.09]]}, {"site": "Cl", "mean": -0.97, "tensor": [[-0.63, 0, 0], [0, -1.17, 0], [0, 0, -1.11]]}]}, "ground_state": {"method": "r²SCAN+U+rVV10", "program": "dft", "energy_above_hull_meV_per_atom": 0, "magnetic_order": "antiferromagnetic"}, "run_times": {"this_property": ["HSE06 single point (20 atoms, 8 k-points, spin-polarised): 47 s on 16 vCPUs (Intel Xeon).", "HSE06 DFPT permittivity and Born charges with their ground state (20 atoms, 8 k-points, further k-points of its own for the field's response, spin-polarised): 3.7 min on 32 vCPUs (Intel Xeon).", "Together these used 2.2 vCPU-hours."]}}